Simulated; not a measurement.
{"material": "amorphous SiO₂/largely crystalline HfO₂ with an oxide layer of 50% Ba and 50% Tl, at 10.9×10¹⁴ cations/cm²", "family": "thinner and thicker dipole layers between amorphous silica and largely crystalline hafnia", "design": {"dopant": "Tl", "codopant": "Ba", "share": 50, "cations": 12}, "added_cations_1e14_per_cm2": {"Ba": 5.44, "Tl": 5.44}, "method": "Learned potentials made this structure. NEP89 quenched the two films, and PET-MAD relaxed them, and then, with every mass set to 25 u, melted the middle of the stack at 5000 K, held it at 3200 K for 4.5 ps, cooled it to 1400 K in 9 ps and then to 100 K, and relaxed it. r²SCAN at 500 eV (PAW, Γ point, dipole correction) then relaxed it for up to 12 steps, towards 0.12 eV/Å. Atoms tagged 0 stayed where the potentials put them, and those tagged 2 moved as one body. The undoped stacks' and crystalline oxides' values were calculated beforehand in the DFT code, with the same PAW files. A threshold shift is the vacuum step of a blank, which is the same stack with a layer of HfO₂, less this stack's. The blank's layer has as many cations as this one. What HSE06 adds to the blank is taken from a blank with eight. No cell was tested for whether bonds still join the silica to the hafnia.", "check_against_measurements": "At this dose the method failed its check. With La, Al and Y, mean shifts from the blank were 0.37 V off, where predicting no shift gives 0.29, though the three came out in the measured order. From the stack with no layer, which wasn't the check's zero, they were 0.20 V off. The measured values were interpolated or scaled from other doses, and the other elements and quantities are unchecked at this one. No measured shift was compared for Ba. No measured shift was compared for Tl.", "limits": "There is no silicon channel, gate metal or fixed charge, and the layer was put at the interface by hand. The potentials have no explicit long-range electrostatics. PET-MAD's energies favour large dipoles more than r²SCAN's do, so it probably exaggerates differences between layers. The slab's free faces can set its gap. The melt's height is fixed by an assumed volume for each oxide, which the added thickness mostly repeats.", "note": "This is one small glass. Its step scatters from glass to glass by 0.6 to 1.2 V, depending on the layer, so only the mean of many is a prediction. A state's shares are as the DFT code divides it among the atoms, and another division would give other shares.", "zero_of_the_shifts": "The blank only adds HfO₂ to HfO₂, which should shift nothing, yet its vacuum step lies 0.41 ± 0.05 V from that of the stack with no layer, for an unknown cause. So the zero of these shifts is unsure by about that much, and those from the blank were mostly more negative than the measured ones.", "threshold_shift_of_all_cells_V": {"mean": -1.543, "standard_error": 0.081, "cells": 124, "mean_from_the_stack_with_no_layer": -1.138}, "r2SCAN": {"vacuum_step_hafnia_less_silica_eV": 0.724, "slab_gap_eV": 2.651, "highest_filled_state_shares": {"O": 0.94, "Si": 0.0, "Hf": 0.04, "Tl": 0.0, "Ba": 0.02}, "lowest_empty_state_shares": {"O": 0.29, "Si": 0.02, "Hf": 0.0, "Tl": 0.54, "Ba": 0.14}, "threshold_shift_V": -2.332, "largest_force_left_eV_per_angstrom": 0.671, "dopants": {"Ba": {"effective_coordination_number": 5.52, "oxygen_bond_angstrom": 2.718, "share_of_its_oxygens_on_Si": 0.65, "share_of_its_oxygens_on_Hf": 0.45}, "Tl": {"effective_coordination_number": 3.12, "oxygen_bond_angstrom": 2.632, "share_of_its_oxygens_on_Si": 0.72, "share_of_its_oxygens_on_Hf": 0.33}}, "Si_O_Si_bridges": 41, "oxygens_on_one_Si": 15, "O_O_bonds": 0}, "structure_from_the_learned_potentials": {"cell_angstrom": [10.5, 10.5, 31.0], "elements": "O Si O O O O Si O O O Si O O O Si O O Si O Si O Si O O O Si O Si Si O Si Si O O O O Si O O O O O Si O O O O O Si Si Si Si O O O O O O O O Si O O Si Si Si O O Si O Si O Hf O O O Hf Hf Hf O O O Hf Hf O O O Hf Hf O O Hf O O O O Hf O O Hf Hf Hf O O O O O O Hf O Hf O O O O O Hf O Hf Hf O Hf O Hf O O O O O O Hf O Hf O O O O O Hf Hf O O O O Tl O Tl Tl O Tl O Ba Ba O O O O Ba Ba Ba O O Ba Tl Tl", "tags": "101011110110010110111010100010111101110000100001001010100100000101101100222222211122122112121111122112221122211121212121212121212211221212111211111111111111111111111", "positions_angstrom": [[7.358, 4.844, 11.544], [9.276, 6.598, 8.818], [0.886, 2.047, 10.787], [2.996, 5.014, 5.101], [6.65, 1.239, 13.544], [9.232, 5.122, 12.973], [2.531, 2.845, 15.099], [8.349, 9.564, 13.006], [1.563, 6.036, 6.832], [8.916, 6.331, 10.363], [7.959, 0.62, 12.892], [9.256, 2.443, 7.386], [2.486, 1.594, 8.825], [5.338, 5.215, 9.942], [8.118, 1.306, 7.274], [7.985, 0.873, 11.225], [5.138, 4.236, 12.383], [5.619, 5.34, 8.372], [6.105, 2.69, 10.489], [2.482, 1.839, 10.42], [3.521, 2.807, 13.729], [3.418, 9.474, 7.355], [0.428, 4.824, 11.072], [8.483, 7.932, 8.3], [3.026, 0.478, 11.125], [4.455, 5.193, 5.804], [5.246, 6.572, 5.442], [1.819, 4.564, 6.168], [9.438, 2.041, 16.946], [4.248, 5.209, 7.462], [4.153, 9.911, 10.48], [0.19, 3.453, 10.25], [2.964, 1.574, 15.943], [2.542, 4.301, 15.755], [0.328, 7.123, 8.764], [5.069, 9.048, 18.157], [0.164, 1.293, 14.312], [9.084, 3.478, 10.481], [0.644, 3.569, 8.673], [4.739, 2.2, 7.518], [10.146, 8.079, 6.39], [4.772, 8.794, 6.779], [9.06, 4.956, 11.37], [6.522, 4.073, 7.853], [7.016, 1.912, 6.24], [3.622, 9.763, 8.958], [6.17, 6.789, 7.9], [5.624, 0.126, 10.4], [5.922, 2.996, 6.762], [5.887, 7.631, 6.526], [6.778, 1.252, 10.199], [8.675, 8.676, 6.874], [8.87, 3.395, 16.259], [8.685, 10.321, 6.923], [3.217, 3.142, 11.04], [0.257, 4.085, 6.065], [2.465, 3.141, 6.69], [1.029, 2.708, 14.326], [2.119, 8.528, 7.208], [7.323, 1.287, 8.689], [10.026, 3.853, 7.519], [3.101, 0.407, 6.622], [5.366, 3.873, 5.502], [5.996, 7.91, 17.482], [0.922, 7.451, 7.271], [6.023, 4.19, 11.031], [10.288, 1.085, 15.873], [9.201, 5.213, 7.919], [3.549, 3.871, 12.501], [5.678, 6.409, 18.056], [3.167, 1.871, 7.37], [7.318, 8.254, 6.036], [9.677, 2.4, 24.369], [8.322, 9.404, 25.83], [3.072, 5.899, 25.84], [8.322, 5.899, 25.831], [9.69, 5.898, 24.363], [7.02, 4.147, 25.469], [9.69, 9.401, 24.361], [1.723, 5.858, 21.81], [6.871, 5.906, 22.069], [6.937, 2.38, 21.63], [1.775, 7.649, 25.47], [7.027, 7.65, 25.461], [1.415, 7.786, 20.208], [8.264, 0.664, 23.88], [5.872, 2.402, 25.898], [10.466, 2.412, 20.305], [7.982, 7.668, 21.812], [3.014, 4.142, 23.889], [1.565, 3.497, 20.61], [1.767, 0.652, 25.477], [2.74, 5.21, 12.718], [4.208, 9.384, 22.204], [5.921, 7.873, 15.798], [3.995, 0.299, 20.057], [5.375, 9.29, 20.372], [0.62, 2.4, 25.899], [5.543, 4.147, 24.085], [8.435, 10.017, 18.544], [3.038, 4.215, 21.714], [4.438, 5.9, 24.367], [0.294, 4.147, 24.086], [5.882, 5.905, 25.889], [9.502, 2.377, 22.179], [9.262, 0.584, 20.252], [3.026, 7.652, 23.885], [5.542, 0.654, 24.085], [4.425, 2.401, 24.376], [4.077, 4.571, 20.034], [2.949, 0.534, 21.736], [4.243, 5.921, 22.248], [5.883, 9.398, 25.891], [8.206, 1.036, 17.333], [5.552, 7.651, 24.073], [10.385, 9.6, 18.554], [7.02, 0.652, 25.468], [6.877, 4.551, 19.956], [4.437, 9.401, 24.369], [0.214, 9.406, 20.648], [3.063, 2.403, 25.858], [2.793, 7.639, 21.761], [8.264, 4.141, 23.881], [7.979, 4.164, 21.701], [0.63, 5.903, 25.894], [1.692, 9.389, 22.098], [3.071, 9.403, 25.841], [1.331, 0.78, 20.472], [0.294, 0.654, 24.086], [3.012, 0.663, 23.89], [5.54, 5.987, 20.474], [3.82, 2.368, 22.202], [1.769, 4.147, 25.476], [8.314, 2.402, 25.849], [9.357, 7.698, 20.304], [0.304, 7.65, 24.076], [0.931, 0.078, 13.633], [8.277, 7.652, 23.876], [7.887, 0.642, 21.758], [0.172, 6.072, 20.492], [9.406, 9.404, 22.248], [0.63, 9.397, 25.892], [0.411, 5.739, 18.571], [7.621, 8.354, 17.643], [5.618, 2.42, 19.281], [10.378, 2.3, 18.242], [2.651, 6.361, 10.459], [6.594, 7.872, 11.727], [4.109, 7.584, 20.25], [4.321, 0.29, 14.166], [9.404, 5.928, 22.236], [8.376, 5.384, 18.08], [0.113, 9.856, 11.536], [4.196, 8.598, 11.36], [9.257, 1.559, 13.429], [6.909, 0.049, 19.797], [9.435, 4.23, 20.261], [0.756, 5.455, 14.271], [7.416, 3.589, 14.186], [2.847, 5.56, 18.078], [6.814, 9.424, 22.033], [6.691, 7.668, 20.207], [2.344, 0.142, 17.999], [4.026, 7.454, 14.64], [8.332, 8.137, 15.181]]}, "structure_after_r2SCAN": {"cell_angstrom": [10.5, 10.5, 31.0], "elements": "O Si O O O O Si O O O Si O O O Si O O Si O Si O Si O O O Si O Si Si O Si Si O O O O Si O O O O O Si O O O O O Si Si Si Si O O O O O O O O Si O O Si Si Si O O Si O Si O Hf O O O Hf Hf Hf O O O Hf Hf O O O Hf Hf O O Hf O O O O Hf O O Hf Hf Hf O O O O O O Hf O Hf O O O O O Hf O Hf Hf O Hf O Hf O O O O O O Hf O Hf O O O O O Hf Hf O O O O Tl O Tl Tl O Tl O Ba Ba O O O O Ba Ba Ba O O Ba Tl Tl", "tags": "101011110110010110111010100010111101110000100001001010100100000101101100222222211122122112121111122112221122211121212121212121212211221212111211111111111111111111111", "positions_angstrom": [[7.344, 4.886, 11.598], [9.276, 6.598, 8.818], [0.841, 2.018, 10.721], [2.996, 5.014, 5.101], [6.948, 1.547, 13.504], [9.226, 5.135, 13.064], [2.807, 2.147, 14.871], [8.227, 9.623, 12.915], [1.563, 6.036, 6.832], [8.939, 6.316, 10.363], [8.096, 0.73, 12.796], [9.256, 2.443, 7.386], [2.486, 1.594, 8.825], [5.359, 5.216, 9.93], [8.118, 1.306, 7.274], [7.979, 0.9, 11.126], [5.08, 4.303, 12.343], [5.619, 5.34, 8.372], [6.082, 2.731, 10.467], [2.446, 1.816, 10.43], [3.816, 2.512, 13.599], [3.418, 9.474, 7.355], [0.405, 4.795, 11.095], [8.483, 7.932, 8.3], [3.006, 0.469, 11.101], [4.455, 5.193, 5.804], [5.246, 6.572, 5.442], [1.819, 4.564, 6.168], [9.428, 1.212, 16.423], [4.248, 5.209, 7.462], [4.142, 9.92, 10.505], [0.153, 3.444, 10.258], [3.326, 0.834, 15.596], [2.602, 3.465, 15.732], [0.328, 7.123, 8.764], [4.955, 7.801, 17.317], [0.355, 0.662, 13.885], [9.05, 3.501, 10.495], [0.644, 3.569, 8.673], [4.739, 2.2, 7.518], [10.146, 8.079, 6.39], [4.772, 8.794, 6.779], [9.057, 4.942, 11.462], [6.522, 4.073, 7.853], [7.016, 1.912, 6.24], [3.622, 9.763, 8.958], [6.17, 6.789, 7.9], [5.581, 0.186, 10.359], [5.922, 2.996, 6.762], [5.887, 7.631, 6.526], [6.736, 1.293, 10.188], [8.675, 8.676, 6.874], [8.998, 2.65, 15.84], [8.685, 10.321, 6.923], [3.166, 3.122, 11.053], [0.257, 4.085, 6.065], [2.465, 3.141, 6.69], [1.36, 1.929, 14.06], [2.119, 8.528, 7.208], [7.323, 1.287, 8.689], [10.026, 3.853, 7.519], [3.101, 0.407, 6.622], [5.366, 3.873, 5.502], [6.054, 6.986, 16.398], [0.922, 7.451, 7.271], [6.033, 4.215, 11.053], [10.352, 0.285, 15.376], [9.201, 5.213, 7.919], [3.571, 3.712, 12.555], [5.96, 5.348, 16.632], [3.167, 1.871, 7.37], [7.318, 8.254, 6.036], [9.637, 1.237, 23.765], [8.282, 8.24, 25.226], [3.031, 4.736, 25.235], [8.281, 4.736, 25.227], [9.65, 4.735, 23.758], [6.98, 2.984, 24.864], [9.649, 8.238, 23.757], [1.716, 4.777, 21.272], [6.875, 4.751, 21.595], [6.898, 1.205, 21.036], [1.735, 6.486, 24.865], [6.986, 6.487, 24.857], [1.458, 6.625, 19.572], [8.223, -0.5, 23.275], [5.832, 1.239, 25.293], [10.417, 1.297, 19.768], [8.026, 6.49, 21.204], [2.973, 2.979, 23.284], [1.399, 2.564, 20.046], [1.727, -0.511, 24.872], [2.676, 4.942, 12.972], [4.204, 8.225, 21.575], [5.947, 7.192, 14.74], [3.939, -0.956, 19.394], [5.386, 8.113, 19.686], [0.579, 1.237, 25.295], [5.502, 2.984, 23.48], [8.409, 9.114, 17.851], [2.979, 3.092, 21.102], [4.397, 4.737, 23.763], [0.254, 2.984, 23.482], [5.842, 4.742, 25.285], [9.431, 1.231, 21.581], [9.224, -0.547, 19.64], [2.986, 6.489, 23.281], [5.501, -0.509, 23.481], [4.385, 1.238, 23.772], [3.999, 3.555, 19.422], [2.954, -0.637, 21.114], [4.201, 4.756, 21.697], [5.843, 8.235, 25.287], [8.161, 0.194, 16.71], [5.512, 6.488, 23.469], [10.332, 8.505, 17.91], [6.98, -0.51, 24.864], [6.797, 3.42, 19.412], [4.397, 8.238, 23.765], [0.201, 8.225, 19.996], [3.023, 1.24, 25.253], [2.774, 6.534, 21.175], [8.224, 2.978, 23.276], [7.96, 2.995, 21.131], [0.59, 4.74, 25.289], [1.655, 8.252, 21.454], [3.031, 8.24, 25.237], [1.309, -0.285, 19.903], [0.253, -0.509, 23.482], [2.972, -0.5, 23.286], [5.522, 4.802, 20.099], [3.733, 1.225, 21.523], [1.728, 2.984, 24.871], [8.274, 1.239, 25.244], [9.413, 6.464, 19.696], [0.264, 6.487, 23.472], [0.891, -0.609, 13.096], [8.237, 6.489, 23.271], [7.856, -0.517, 21.168], [0.245, 4.779, 19.875], [9.384, 8.229, 21.598], [0.589, 8.234, 25.288], [0.482, 4.681, 17.885], [7.604, 7.516, 16.821], [5.527, 1.372, 18.677], [10.38, 1.242, 17.726], [2.356, 6.381, 10.956], [6.6, 7.818, 11.915], [4.172, 6.41, 19.677], [5.388, -0.088, 14.582], [9.405, 4.756, 21.61], [8.268, 4.742, 17.781], [-0.209, 9.79, 11.009], [4.265, 8.643, 11.427], [9.6, 1.31, 13.05], [6.856, -1.078, 19.083], [9.36, 3.097, 19.64], [0.391, 4.29, 14.993], [6.876, 3.987, 14.417], [3.083, 5.227, 17.571], [6.794, 8.23, 21.31], [6.72, 6.376, 19.516], [2.188, -0.643, 17.384], [3.65, 7.352, 14.125], [9.176, 8.089, 14.564]]}, "run_times": ["melt and quench of 2 cells with the learned potential PET-MAD, 64 runs (165 atoms): 3,746 to 5,618 s each on 4 vCPUs (AMD EPYC).", "r²SCAN relaxation, 124 runs (165 atoms): 135 to 843 s each on 16 vCPUs (AMD EPYC, Intel Xeon).", "HSE06 single point, 4 runs (165 atoms): 507 to 550 s each on 16 vCPUs (AMD EPYC)."]}